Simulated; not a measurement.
{"reaction": "InEt2(hmds) + H2O → InEt(hmds)(OH) + C2H6", "what": "Exchange of Et in (bis(trimethylsilyl)amido)diethylindium (INCA-1) with H2O, in the gas", "ligands": {"Et": "ethyl", "hmds": "bis(trimethylsilyl)amido", "OH": "hydroxo"}, "about": "Each species is calculated as one uncharged molecule in vacuum, in its lowest form found, whatever its form in a real solid, liquid or vapour. Molecules are chosen to fill series, and some have never been made.", "series": ["Exchange of Et in InEt2(hmds) with a co-reactant, in the gas"], "method": {"program": "The DFT code, in Gaussian basis sets, with all electrons and scalar relativity (X2C).", "structures": "Shapes, conformers and spins were searched with the learned potential OrbMol-v2. The lowest few of each spin were then relaxed in PBE0-D3(BJ), which also gave the harmonic vibrations. That used x2c-TZVPPall on C and H, and the energies' basis on other atoms.", "energies": "Single points on those structures, each with a search for lower electronic states, in x2c-TZVPPall (quadruple zeta from K on) with added diffuse functions, and with no counterpoise correction. Open shells are unrestricted, and so is a singlet where that lowers it. Each species has the spin that is lowest in ωB97M-V, which is the main method. ωB97M(2) is a double hybrid.", "CCSD(T)": "On restricted Hartree–Fock orbitals, in x2c-TZVPPall, plus MP2's change on going to x2c-QZVPPall with added diffuse functions. Hf to Hg instead have cc-pwCVTZ-PP and cc-pwCVQZ-PP, with core potentials. The valence is correlated, with any shells just under it, and the rest is frozen. It isn't extrapolated to a complete basis.", "thermal_terms": "An ideal gas at 1 bar, of rigid rotors with PBE0-D3(BJ)'s unscaled harmonic vibrations. The entropy of modes under about 100 cm⁻¹ is damped by Grimme's formula. Only one conformer counts, so entropies and free energies of floppy molecules are rough. All the methods share these terms, and the spin–orbit shift.", "charges_and_bond_orders": "Intrinsic charges and spin populations come from the DFT code's own form of intrinsic atomic orbitals, and bond orders are Wiberg–Mayer indices in similar orbitals.", "spin_orbit_coupling": "Its shift is that of self-consistent two-component PBE0, in a triple-zeta basis with spin–orbit core potentials on heavy atoms. A light degenerate radical has its first-order lowering instead, and a free F, Cl or Br atom has its hydride's shift plus that lowering (an atom's from the DFT code's built-in PBE atom)."}, "check_against_measurements": "This reaction counts as unchecked, as the check had too few cases like it. On 30 measured exchange enthalpies (nearly all the mean, per ligand, of replacing all of a centre's halides, methyls or hydrides with HF or water), ωB97M-V is off by a mean of 5 kJ/mol (11%), and passes the marks that were set beforehand.", "check_of_the_search": "Of 139 random reactions that were searched again, with 2.5 times the effort and other random starts, 0 of 263 species and 2 of 32 saddles came out over 4 kJ/mol lower. The largest fall in a barrier was 41 kJ/mol (13%). The reaction enthalpies moved by a mean of 0.1 kJ/mol (0.04%). That leaves out 1 whose repeat hadn't ended.", "products_less_reactants": {"enthalpy_at_298_K_kJ_per_mol": {"ωB97M-V": -59.6, "PBE0-D3(BJ)": -56.8, "r²SCAN-D4": -68.6, "ωB97M(2)": -64.7, "CCSD(T)": -59.1}, "agreement": "The 5 values agree on its sign. They span 12 kJ/mol, or 20% of ωB97M-V's.", "its_parts_kJ_per_mol": {"ωB97M-V electronic energy": -62.2, "spin–orbit shift": 0.2, "PBE0-D3(BJ) zero-point energy": 5.8, "heating to 298 K": -3.4}, "PBE0-D3(BJ)_entropy_at_298_K_J_per_mol_K": 5, "ωB97M-V_Gibbs_energy_at_1_bar_kJ_per_mol": {"298 K": -61, "500 K": -63, "700 K": -65}, "D3(BJ)_dispersion's_part_of_PBE0's_value_kJ_per_mol": 12.9}, "barrier": {"path": "One step, in the reactant's spin, in which one molecule of the co-reactant binds to the centre, and passes a hydrogen to the leaving ligand's donor atom. No other mechanism was searched, and one may be faster. Any complex of the two reactants isn't calculated here. Where a Lewis acid meets a base such as NH3 or H2O, the barrier from their complex can be higher by 100 kJ/mol or more.", "search": "It's the lowest found in 48 tries with the learned potential OrbMol-v2, refined in PBE0-D3(BJ). Only the potential's own saddle, which lies close by, was followed downhill to both sides.", "check_against_measurements": "This kind of step is unchecked, as the check had no such case. A check on 9 measured activation energies (of β-hydride elimination from alkyls of B, Al and Ga, and of the decay of SiH4, Si2H6 and GeH4) missed its marks, as only 5 gave a saddle in PBE0. With ωB97M-V added for such saddles, 9 of the same cases give one, and ωB97M-V is off by a mean of 10 kJ/mol (6.3%), and most on Si2H6, whose saddle lies under its products. Its changes between like molecules are 83% off, and too few are clear for a verdict.", "from_the_separate_reactants_to_the_saddle_without_tunnelling": {"enthalpy_at_298_K_kJ_per_mol": {"ωB97M-V": 53.3, "PBE0-D3(BJ)": 47.0, "r²SCAN-D4": 35.1, "ωB97M(2)": 54.4, "CCSD(T)": 58.0}, "agreement": "The 5 values agree on its sign. They span 23 kJ/mol, or 43% of ωB97M-V's.", "its_parts_kJ_per_mol": {"ωB97M-V electronic energy": 60.1, "spin–orbit shift": 0.3, "PBE0-D3(BJ) zero-point energy": -1.6, "heating to 298 K": -5.5}, "PBE0-D3(BJ)_entropy_at_298_K_J_per_mol_K": -162, "ωB97M-V_Gibbs_energy_at_1_bar_kJ_per_mol": {"298 K": 102, "500 K": 134, "700 K": 166}, "D3(BJ)_dispersion's_part_of_PBE0's_value_kJ_per_mol": -8.2}, "saddle_in_PBE0-D3(BJ)": {"imaginary_wavenumber_cm⁻¹": 1338, "breaking": [{"bond": "O–H", "length_Å": 1.213, "order": 0.41}, {"bond": "In–C", "length_Å": 2.43, "order": 0.36}], "forming": [{"bond": "C–H", "length_Å": 1.444, "order": 0.38}, {"bond": "In–O", "length_Å": 2.222, "order": 0.38}], "moving_hydrogen's_intrinsic_charge_e": 0.31, "centre's_intrinsic_charge_e": 1.09, "atoms_Å": "In 0.000 0.000 0.000; C 0.984 0.826 -3.121; C 0.647 1.502 -1.798; H 1.780 1.340 -3.668; H 1.301 -0.208 -2.969; H 0.109 0.787 -3.773; H 1.553 1.611 -1.184; H 0.344 2.545 -1.950; C 0.971 2.223 1.908; C 0.161 0.935 1.932; H 1.024 2.682 2.900; H 0.538 2.964 1.232; H 1.998 2.052 1.578; H -0.858 1.118 2.283; H 0.600 0.205 2.615; C 2.746 -2.947 -2.192; Si 2.070 -2.380 -0.537; C 3.087 -0.886 0.002; C 2.370 -3.729 0.731; N 0.414 -1.914 -0.632; Si -0.883 -2.865 -1.271; C -0.500 -4.701 -1.186; C -2.430 -2.569 -0.252; C -1.239 -2.405 -3.051; H 3.794 -3.242 -2.102; H 2.685 -2.148 -2.935; H 2.195 -3.804 -2.583; H 4.137 -1.174 0.095; H 3.046 -0.072 -0.727; H 2.782 -0.496 0.978; H 1.878 -4.662 0.451; H 3.438 -3.933 0.835; H 1.986 -3.431 1.710; H -0.394 -5.037 -0.153; H -1.327 -5.258 -1.634; H 0.408 -4.974 -1.726; H -2.762 -1.531 -0.329; H -3.251 -3.199 -0.605; H -2.257 -2.807 0.801; H -0.355 -2.550 -3.677; H -2.050 -3.010 -3.466; H -1.533 -1.355 -3.118; O -1.776 0.683 -1.147; H -0.731 1.186 -1.501; H -2.363 1.326 -0.742"}}, "rates": {"method": "Transition-state theory for this one path, with no tunnelling or recrossing, for a free precursor molecule in 100 Pa of the co-reactant. It's capped where the step or its reverse would outrun the collisions of hard spheres 5 Å across. Where the two bind by over about 90 kJ/mol, most of the precursor can be held as their complex, and reacts more slowly than this. It's the forward rate alone, in the high-pressure limit, so a small molecule at a reactor's pressure can be far slower, and a surface far faster. The rates aren't checked against measurements, and an error of 10 kJ/mol changes one 8-fold at 300 °C. The methods share their entropies, whose error can be tenfold too, and isn't in the spread.", "200 °C": {"log10_of_the_rate_per_s": {"ωB97M-V": -4.3, "PBE0-D3(BJ)": -3.6, "r²SCAN-D4": -2.3, "ωB97M(2)": -4.5, "CCSD(T)": -4.9}, "spread_across_methods_in_powers_of_ten": 2.5, "in_ωB97M-V": {"set_by": "the saddle", "ΔH_kJ_per_mol": 53, "log10_of_the_prefactor_of_exp(−ΔH/RT)_per_s": 1.6}}, "300 °C": {"log10_of_the_rate_per_s": {"ωB97M-V": -3.2, "PBE0-D3(BJ)": -2.6, "r²SCAN-D4": -1.6, "ωB97M(2)": -3.3, "CCSD(T)": -3.7}, "spread_across_methods_in_powers_of_ten": 2.1, "in_ωB97M-V": {"set_by": "the saddle", "ΔH_kJ_per_mol": 54, "log10_of_the_prefactor_of_exp(−ΔH/RT)_per_s": 1.7}}, "400 °C": {"log10_of_the_rate_per_s": {"ωB97M-V": -2.4, "PBE0-D3(BJ)": -1.9, "r²SCAN-D4": -1.0, "ωB97M(2)": -2.5, "CCSD(T)": -2.8}, "spread_across_methods_in_powers_of_ten": 1.8, "in_ωB97M-V": {"set_by": "the saddle", "ΔH_kJ_per_mol": 55, "log10_of_the_prefactor_of_exp(−ΔH/RT)_per_s": 1.8}}}, "species": [{"species": "InEt2(hmds)", "name": "(bis(trimethylsilyl)amido)diethylindium (INCA-1)", "formula": "C10H28InNSi2", "spin": "singlet", "starts_relaxed": {"by the learned potential": 40, "by DFT, until clearly higher": 2}, "in_PBE0-D3(BJ)": {"bonds_to_the_centre": [{"ligand": "Et", "count": 2, "distances_Å": {"In–C": 2.16}, "bond_order": 0.83, "relaxed_force_constant_N_per_m": 184, "ligand's_intrinsic_charge_e": -0.27}, {"ligand": "hmds", "count": 1, "distances_Å": {"In–N": 2.107}, "bond_order": 0.67, "relaxed_force_constant_N_per_m": 196, "ligand's_intrinsic_charge_e": -0.46}], "angles_degrees": {"C–In–C": [137], "C–In–N": [110, 112]}, "centre's_charge_e": {"intrinsic": 1.0, "Bader": 1.34}, "dipole_moment_D": 1.67, "highest_filled_level_eV": -6.2, "orbital_gap_eV": 5.56, "zero_point_energy_kJ_per_mol": 936.5, "entropy_at_298_K_J_per_mol_K": 705, "strongest_harmonic_infrared_bands_[cm⁻¹,km/mol]": [[832, 152], [847, 162], [894, 274], [1048, 512], [1269, 203]], "atoms_Å": "In 0.000 0.000 0.000; C 1.339 0.198 -2.787; C 0.634 1.075 -1.763; H 1.586 0.755 -3.695; H 2.272 -0.210 -2.394; H 0.726 -0.656 -3.080; H 1.269 1.906 -1.446; H -0.266 1.529 -2.188; C -0.403 -0.368 3.040; C -0.953 0.461 1.887; H -0.981 -0.221 3.957; H 0.632 -0.105 3.271; H -0.416 -1.436 2.811; H -0.877 1.530 2.091; H -2.016 0.248 1.736; C 2.798 -3.337 -1.270; Si 1.898 -2.606 0.205; C 2.870 -1.094 0.784; C 1.921 -3.879 1.584; N 0.316 -2.076 -0.167; Si -1.083 -2.994 -0.516; C -0.731 -4.420 -1.681; C -1.903 -3.687 1.025; C -2.326 -1.836 -1.341; H 3.827 -3.601 -1.014; H 2.825 -2.630 -2.103; H 2.299 -4.242 -1.623; H 3.899 -1.363 1.037; H 2.935 -0.322 0.009; H 2.434 -0.650 1.685; H 1.385 -4.785 1.288; H 2.943 -4.171 1.840; H 1.443 -3.490 2.486; H -0.053 -5.145 -1.223; H -1.651 -4.950 -1.940; H -0.268 -4.069 -2.606; H -2.189 -2.884 1.709; H -2.804 -4.255 0.780; H -1.224 -4.351 1.563; H -1.921 -1.400 -2.258; H -3.242 -2.369 -1.608; H -2.635 -1.020 -0.677"}}, {"species": "H2O", "name": "water", "formula": "H2O", "smiles": "O", "spin": "singlet"}, {"species": "InEt(hmds)(OH)", "name": "(bis(trimethylsilyl)amido)(ethyl)(hydroxo)indium", "formula": "C8H24InNOSi2", "spin": "singlet", "starts_relaxed": {"by the learned potential": 40, "by DFT, until clearly higher": 2}, "in_PBE0-D3(BJ)": {"bonds_to_the_centre": [{"ligand": "Et", "count": 1, "distances_Å": {"In–C": 2.145}, "bond_order": 0.86, "relaxed_force_constant_N_per_m": 192, "ligand's_intrinsic_charge_e": -0.24}, {"ligand": "hmds", "count": 1, "distances_Å": {"In–N": 2.067}, "bond_order": 0.73, "relaxed_force_constant_N_per_m": 227, "ligand's_intrinsic_charge_e": -0.41}, {"ligand": "OH", "count": 1, "distances_Å": {"In–O": 1.999}, "bond_order": 0.79, "relaxed_force_constant_N_per_m": 274, "ligand's_intrinsic_charge_e": -0.5}], "angles_degrees": {"C–In–N": [128], "C–In–O": [121], "N–In–O": [112]}, "centre's_charge_e": {"intrinsic": 1.14, "Bader": 1.54}, "dipole_moment_D": 1.92, "highest_filled_level_eV": -6.67, "orbital_gap_eV": 5.89, "zero_point_energy_kJ_per_mol": 803.0, "entropy_at_298_K_J_per_mol_K": 671, "strongest_harmonic_infrared_bands_[cm⁻¹,km/mol]": [[834, 160], [853, 137], [896, 310], [1017, 536], [1270, 165]], "atoms_Å": "In 0.000 0.000 0.000; C -1.309 -0.171 2.797; C -1.676 0.055 1.337; H -2.195 -0.131 3.437; H -0.842 -1.145 2.955; H -0.608 0.581 3.163; H -2.382 -0.698 0.981; H -2.157 1.023 1.190; C 0.684 -3.098 0.674; Si 2.226 -2.080 1.045; C 2.509 -2.117 2.898; C 3.686 -2.896 0.199; N 1.958 -0.487 0.452; Si 3.134 0.743 0.182; C 4.014 0.528 -1.459; C 4.419 0.778 1.547; C 2.242 2.400 0.158; H -0.205 -2.717 1.189; H 0.472 -3.136 -0.399; H 0.815 -4.130 1.010; H 3.417 -1.574 3.167; H 2.612 -3.143 3.263; H 1.675 -1.652 3.430; H 4.614 -2.350 0.387; H 3.826 -3.916 0.564; H 3.538 -2.939 -0.882; H 4.748 1.321 -1.626; H 3.305 0.551 -2.291; H 4.539 -0.429 -1.499; H 4.980 -0.158 1.599; H 5.139 1.582 1.374; H 3.953 0.944 2.521; H 1.504 2.459 -0.650; H 2.947 3.219 -0.002; H 1.734 2.593 1.108; O -0.212 0.489 -1.927; H 0.595 0.361 -2.426"}}, {"species": "C2H6", "name": "ethane", "formula": "C2H6", "smiles": "CC", "spin": "singlet"}], "run_times": ["search over shapes, conformers and spins, with the learned potential OrbMol-v2, 4 runs (3 to 42 atoms): 12 to 546 s each on 4 vCPUs (AMD EPYC, Intel Xeon).", "PBE0-D3(BJ) relaxations and vibrations, in the DFT code, 2 runs (37 to 42 atoms): 519 to 729 s each on 16 vCPUs (AMD EPYC).", "single points in four functionals, with PBE0's charges and bond orders, in the DFT code, 3 runs (37 to 45 atoms): 271 to 365 s each on 16 vCPUs (AMD EPYC).", "PBE0-D3(BJ) relaxations and vibrations, in the DFT code, 2 runs (3 to 8 atoms): 7 to 12 s each on 4 vCPUs (AMD EPYC).", "single points in four functionals, with PBE0's charges and bond orders, in the DFT code, 2 runs (3 to 8 atoms): 13 to 19 s each on 4 vCPUs (AMD EPYC).", "PBE0 single points without and with spin–orbit coupling, in the DFT code, 3 runs (37 to 45 atoms): 35 to 49 s each on 16 vCPUs (AMD EPYC).", "CCSD(T) in a triple-zeta basis, and MP2 in a quadruple-zeta one, in the DFT code, 3 runs (37 to 45 atoms): 71 to 195 s each on one H200.", "PBE0 single points without and with spin–orbit coupling, in the DFT code, 2 runs (3 to 8 atoms): 3 to 5 s each on 4 vCPUs (AMD EPYC).", "CCSD(T) in a triple-zeta basis, and MP2 in a quadruple-zeta one, in the DFT code, 2 runs (3 to 8 atoms): 3 to 8 s each on 4 vCPUs (AMD EPYC).", "search for the saddle point, with the learned potential OrbMol-v2 (45 atoms): 2,273 s on 4 vCPUs (AMD EPYC).", "PBE0-D3(BJ) saddle search and vibrations, in the DFT code (45 atoms): 595 s on 16 vCPUs (AMD EPYC)."]}